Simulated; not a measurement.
{"formula": "Mn3Cr2O8", "space_group": "C2/m", "property": "band gap and magnetic moments under pressure", "method": {"name": "r²SCAN+U (U = 1.7 eV on Mn and 1 eV on Cr), from cells of slightly less and more volume with the shape and atoms relaxed, at 0 K", "program": "dft", "known_error": "In our tests of r²SCAN on nine mostly stiff crystals without moments, the gap's dE/d ln V was on average 1.0 eV from the measured one and its dE/dP 7 meV per GPa, though a soft crystal's error per GPa can be many times that, and those tests say nothing of a magnet's slopes."}, "notes": ["The remaining notes are on the crystal's structure and ground state.", "In our tests on oxides, the gap in r²SCAN with a U missed measured ones by 0.5 eV on average, and was about as often too wide as too narrow.", "r²SCAN+U can choose the wrong magnetic order, or give one to a crystal that really has none."], "caution": "Some of these results are doubtful; see the notes after them.", "values": {"gap_slope_with_pressure_meV_per_GPa": null, "gap_slope_with_log_volume_eV": null, "least_direct_gap_slope_with_log_volume_eV": null, "log_moment_slope_with_log_volume": 0.23, "hydrostatic_bulk_modulus_GPa": 128}, "structure": {"cell": {"a": 9.319, "b": 5.73, "c": 5.111, "beta": 85.35}, "sites": [["Mn", "2a", 0, 0, 0], ["Mn", "4h", 0, 0.256, 0.5], ["Cr", "4i", 0.2772, 0, 0.9873], ["O", "4i", 0.1025, 0, 0.3048], ["O", "4i", 0.3957, 0, 0.6685], ["O", "8j", 0.1351, 0.2254, 0.857]], "relaxed_in": "r²SCAN+U (U = 1.7 eV on Mn and 1 eV on Cr)", "starting_structure": "a calculated one from the Open Quantum Materials Database"}, "ground_state": {"method": "r²SCAN+U", "program": "dft", "energy_above_hull_meV_per_atom": 56, "band_gap_eV": 1.47, "magnetic_order": "antiferromagnetic"}, "notes_on_the_results": {"notes": ["With 2% less and more volume (steps of 0.02 in ln V), and the shape and atoms relaxed, in the same magnetic order, the pressure changes by +2.75 and −2.39 GPa, which is a bulk modulus of 128 GPa. Each 1% of volume changes a by 0.37%, b by 0.14% and c by 0.51%, and the angles too.", "The r²SCAN+U gap changes by −43 meV when squeezed and by +32 meV when stretched. Those make no single slope. The squeezed side alone gives a dE/d ln V of 2.16 eV and the stretched side 1.62, and neither counts as a result.", "The least direct gap changes by −29 meV when squeezed and by +18 meV when stretched. Those make no single slope. The squeezed side alone gives a dE/d ln V of 1.45 eV and the stretched side 0.90, and neither counts as a result.", "The integral of the spin density's size, which is 1.33 μB per atom, changes by −0.47% when squeezed and by +0.45% when stretched, so d ln m/d ln V is 0.23.", "The remaining notes are on the crystal's structure and ground state.", "In its magnetic order, a distortion strains the crystal by up to 0.3% and shifts atoms by up to 0.02 Å, which is averaged out in the structure that is given."]}, "run_times": {"this_property": ["r²SCAN+U relaxation in a fixed cell, 9 runs (26 atoms, 168 k-points, spin-polarised): from 37 s (2 steps) to 1.8 min (5 steps) on 16 vCPUs (AMD EPYC), summing to 10 min.", "r²SCAN+U single point with band energies, 3 runs (26 atoms, 168 k-points, spin-polarised): from 29 s to 1.7 min (both of those: bands at 72 k-points) on 16 vCPUs, summing to 3.1 min.", "Together these used 3.5 vCPU-hours."]}}